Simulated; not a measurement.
{"formula": "NaCu4(AsO4)3", "space_group": "C2/c", "property": "altermagnetism and spin splitting", "method": {"name": "r²SCAN+U (U = 3 eV on Cu)", "program": "dft", "known_error": "Its classing of a given order agreed with a second analysis for all 137 antiferromagnets in our tests, so it is as sure as the calculated order and structure."}, "notes": ["The remaining notes are on the crystal's structure and ground state.", "In our tests on ten oxides and oxychlorides of divalent Cu, the gap in r²SCAN with a U missed measured ones by 0.4 eV on average, and was from 1.0 too narrow to 0.4 too wide.", "r²SCAN+U can choose the wrong magnetic order, or give one to a crystal that really has none."], "values": {"is_altermagnet": false, "largest_spin_moment_within_a_sphere_μB": 0.75, "best_other_order_less_best_altermagnet_meV_per_magnetic_atom": -8.2}, "structure": {"cell": {"a": 12.039, "b": 12.409, "c": 7.327, "beta": 118.19}, "sites": [["Na", "4e", 0, 0.0062, 0.25], ["Cu", "4e", 0, 0.495, 0.25], ["Cu", "4e", 0, 0.7341, 0.25], ["Cu", "8f", 0.2195, 0.1565, 0.6399], ["As", "4e", 0, 0.2757, 0.25], ["As", "8f", 0.2262, 0.1179, 0.1194], ["O", "8f", 0.0428, 0.2005, 0.4628], ["O", "8f", 0.1034, 0.3762, 0.2579], ["O", "8f", 0.1186, 0.3894, 0.8286], ["O", "8f", 0.143, 0.1666, 0.8759], ["O", "8f", 0.1653, 0.0044, 0.6165], ["O", "8f", 0.2227, 0.1931, 0.3075]], "relaxed_in": "r²SCAN+U (U = 3 eV on Cu)", "starting_structure": "a measured one from the Crystallography Open Database"}, "ground_state": {"method": "r²SCAN+U", "program": "dft", "energy_above_hull_meV_per_atom": 0, "magnetic_order": "antiferromagnetic"}, "notes_on_the_results": {"notes": ["In the calculated order, spins are opposed in all of the Cu1–Cu2 pairs at 2.97 Å and in all of the Cu2–Cu3 pairs at 3.39 Å. An element's sites are numbered as they come in the structure. The real crystal's pattern can be another.", "It isn't an altermagnet, since a translation takes one spin's atoms to the other's, which makes the two spins' bands the same at every k-point. Of the orders that were searched, the best altermagnet lies 8.2 meV per Cu higher. That compares the best order of each sort on the structure and k-points of the search's rougher runs, and so leaves out what each gains by relaxing."]}}